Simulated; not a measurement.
{"property": "hyperfine couplings of a paramagnetic defect, as ESR and ENDOR would see them", "host": "wurtzite GaN", "formula": "GaN", "defect": "Sb on a site of Ga", "symbol": "Sb_Ga", "charge": 1, "spin_S": "1/2", "method": "Every coupling is calculated by DFT, and not measured, in the plane-wave PAW program VASP 6.6.1 (a patched build), with the tensors as in Szász, Hornos, Marsman and Gali (Phys. Rev. B 88, 075202). Each is under its method's name: the screened hybrid HSE06; DD-PBE0, an unscreened hybrid with a share of 1/ε∞ = 0.184 of exact exchange (with ε∞ from r²SCAN in our DFT code); the meta-GGA r²SCAN; or the GGA PBEsol. With less exact exchange a trapped carrier tends to spread further. The cell has 156 sites, on r²SCAN's lattice from our DFT code, with one mean-value k-point, a cutoff of 405 eV and the PAW files Ga_d_GW, N and Sb_d_GW. The starting structure and the spin came from an earlier search over sites, shapes and spins, in r²SCAN and HSE06 in our DFT code. HSE06 relaxed it at that spin, aiming at forces under 0.05 eV/Å. Each method was then made self-consistent at that one structure and spin, from HSE06's orbitals. To show the one k-point's error, which is probably smaller in the hybrids, PBEsol was also run on a 2×2×2 Monkhorst–Pack mesh. The contact term includes VASP's perturbative term for the core's polarisation at N, which VASP finds with a GGA's potential in every method. It leaves out the frozen core's polarisation at Ga and Sb. The calculation is scalar-relativistic, with no spin–orbit coupling, and so has no g shift and no orbital term. It has no vibrations either. Nuclear spins, moments and abundances are from EasySpin's table, after Stone (IAEA INDC(NDS)-0658 and 0650).", "lab_check": "For nuclei other than transition-metal guests' own, the method passed its check against 73 measured couplings of 45 centres: HSE06's median error in a coupling's size was 7%, with 65 within 30%. DD-PBE0's was 7%, r²SCAN's 10% and PBEsol's 19%. HSE06's median error in 16 measured quadrupole couplings' sizes was 8%, and 58 of 71 centres had the point group of their source's model. Signs weren't checked, and many of the measured values were read from abstracts or from others' tables. Another 8 measured centres have no finished calculation.", "known_error": "In tests in HSE06 on a few centres, the largest coupling of the atom with the most spin changed by up to 7% in a cell twice as large (5 centres, in SiC, AlN, Si₃N₄ and HfO₂), by up to 3% with a higher cutoff and finer grids (9 centres), and by under 1% when relaxed further (10). In the first two of those tests, weaker couplings changed by up to 11% and 6%. All of those were at the Γ point. For five more centres in smaller cells of InGaZnO₄, In₂O₃ and ZnO, three of them at a mean-value point, the higher cutoff and finer grids changed none by over 4%. In narrower gaps the spin reaches further, and the errors are larger: for Se⁺ in Si, in PBEsol, 512 sites on a mesh changed the nearest Si's coupling by about 20%, and a weaker one by over a factor of two. Each PAW file was tested on a few small radicals or free ions, against all-electron X2C in PySCF in the same functional, with the coupling's operator by our own code. Each isotope below has VASP's error in a for the worst test with s-like spin, and for the worst with pure p or d spin, whose a comes from polarisation alone, where there was such a test. Those errors are percentages of the all-electron HSE06 value, and a positive one lies on the side away from zero. With p or d spin, much of r²SCAN's and PBEsol's difference from HSE06 in a is this error in the core's treatment, so b and the atoms' spins compare the functionals more fairly. The field gradients weren't tested in that way. Quadrupole couplings of B, Zn, Ga, Ge and In may be somewhat off. Searching 47 defects again, with three times the random moves, found a state that was over 0.1 eV lower at 5 of their 154 stable charges (3%), all in oxides.", "definitions": "Couplings are for H = S·A·I, with the state's whole spin S, and include the sign of the isotope's magnetic moment. The isotropic part a is the contact term. The axial part b is half of the dipolar principal value of largest size, so an axial tensor has a + 2b along its axis and a − b across it. At g = 2, 28.0 MHz splits a line by 1 mT. Vzz is the electric field gradient's principal value of largest size, and η is |Vxx − Vyy|/|Vzz|. In the methods other than HSE06, b and Vzz are from the principal values whose axes lie nearest to HSE06's. An atom's spin is the net spin, in electrons, of all the space that is nearer to it than to any other atom, so a vacancy's is shared among its neighbours. The parts by angular momentum are those within its PAW sphere, which misses much of a diffuse orbital and can take in some of a neighbour's. Places are in Å from the defect's middle. They and the axes are in the Cartesian frame of the primitive cell below. A small v is a vacancy.", "structure_in_HSE06": {"in_words": "One Sb lies on a 4-fold site of Ga, with 4 N at 2.07 to 2.12 Å.", "atoms_as_element_x_y_z_spin": ["Sb 0.00 0.00 0.00 0.19", "N 0.00 -1.95 -0.72 0.14", "N 1.69 0.97 -0.72 0.14", "N -1.69 0.97 -0.72 0.14", "N 0.00 0.00 2.12 0.21"]}, "spin_on_all_atoms_by_element": {"HSE06": {"Ga": 0.06, "N": 0.75, "Sb": 0.19}, "DD-PBE0": {"Ga": 0.07, "N": 0.74, "Sb": 0.19}, "r²SCAN": {"Ga": 0.06, "N": 0.74, "Sb": 0.19}, "PBEsol": {"Ga": 0.09, "N": 0.72, "Sb": 0.18}, "PBEsol on the mesh": {"Ga": 0.09, "N": 0.72, "Sb": 0.18}}, "isotopes": {"¹²¹Sb": {"I": "5/2", "γ/2π_MHz/T": 10.255, "Q_barn": -0.543, "natural_abundance_percent": 57.21, "tests_on_radicals": {"with s-like spin": {"all_electron_a_in_HSE06_MHz": 2781, "VASP's_error_percent": {"HSE06": 3, "r²SCAN": -2, "PBEsol": 7}}, "with pure p spin": {"all_electron_a_in_HSE06_MHz": -213, "VASP's_error_percent": {"HSE06": 0, "r²SCAN": 128, "PBEsol": -37}}, "VASP's_error_in_b_in_HSE06_percent": 0}}, "¹⁴N": {"I": "1", "γ/2π_MHz/T": 3.078, "Q_barn": 0.02044, "natural_abundance_percent": 99.632, "tests_on_radicals": {"with s-like spin": {"all_electron_a_in_HSE06_MHz": 127, "VASP's_error_percent": {"HSE06": 2, "r²SCAN": 13, "PBEsol": 5}}, "with pure p spin": {"all_electron_a_in_HSE06_MHz": 26.2, "VASP's_error_percent": {"HSE06": 6, "r²SCAN": 67, "PBEsol": 22}}, "VASP's_error_in_b_in_HSE06_percent": 3}}, "⁶⁹Ga": {"I": "3/2", "γ/2π_MHz/T": 10.248, "Q_barn": 0.171, "natural_abundance_percent": 60.108, "tests_on_radicals": {"with s-like spin": {"all_electron_a_in_HSE06_MHz": 1783, "VASP's_error_percent": {"HSE06": -1, "r²SCAN": -3, "PBEsol": 0}}, "with pure p spin": {"all_electron_a_in_HSE06_MHz": -310, "VASP's_error_percent": {"HSE06": 22, "r²SCAN": 31, "PBEsol": 5}}, "VASP's_error_in_b_in_HSE06_percent": -2}}}, "about_the_shells": "No symmetry was imposed on the runs. The approximate point group has those of the crystal's operations that keep the nearby atoms within 0.07 Å (0.2 Å in a flexible network, if its bonds match), and the main spins and their couplings within 15%, in HSE06 or on a mesh if one was run. Spins and tensors are averaged over it, since the supercell and its k-point often have less symmetry than the defect. Where they split like nuclei by more than that, the group found is too low. A shell is the nuclei of one element that lie about as far from the defect's middle and whose principal values match within about 5% of the largest, by symmetry or by chance. Its values are their mean, and its place, neighbours and axis are those of one of them. Only the defect's own atoms, those with the most spin and the most strongly coupled are given, and none that lies nearly as close to the defect's image in the next cell. The values are for one frozen structure, whose spin can be gathered on fewer atoms than ESR finds. A real centre that hops or tunnels between like distortions shows their average, and one on another of the host's sites may differ.", "approximate_point_group": "C3v", "shells": [{"nucleus": "¹²¹Sb", "count": 1, "role": "the defect's own", "place_Å": "0.00 0.00 0.00", "from_the_nearest_atom_with_the_most_spin_Å": 2.12, "neighbours": "4 N at 2.07 to 2.12 Å", "spin_on_each_atom": {"HSE06": 0.194, "DD-PBE0": 0.193, "r²SCAN": 0.192, "PBEsol": 0.184, "PBEsol on the mesh": 0.184}, "spin_in_its_sphere_in_HSE06": {"s": 0.212, "p": -0.045, "f": 0.031}, "isotropic_a_MHz": {"HSE06": 10026, "DD-PBE0": 9708, "r²SCAN": 9778, "PBEsol": 8319, "PBEsol on the mesh": 8334}, "axial_b_MHz": {"HSE06": -5.13, "DD-PBE0": -4.32, "r²SCAN": -5.65, "PBEsol": -1.2, "PBEsol on the mesh": -1.46}, "principal_values_in_HSE06_MHz": [10032, 10032, 10016], "quadrupole_coupling_eQVzz/h_MHz": {"HSE06": -11.1, "DD-PBE0": -11.8, "r²SCAN": -13.3, "PBEsol": -13.3, "PBEsol on the mesh": -14.0}, "η_in_HSE06": 0.0}, {"nucleus": "¹⁴N", "count": 1, "role": "the one with the most spin in HSE06", "place_Å": "0.00 0.00 2.12", "neighbours": "3 Ga at 1.96 Å and 1 Sb at 2.12 Å", "spin_on_each_atom": {"HSE06": 0.207, "DD-PBE0": 0.201, "r²SCAN": 0.198, "PBEsol": 0.176, "PBEsol on the mesh": 0.176}, "spin_in_its_sphere_in_HSE06": {"s": 0.03, "p": 0.137}, "isotropic_a_MHz": {"HSE06": 88.7, "DD-PBE0": 85.2, "r²SCAN": 88.7, "PBEsol": 73.1, "PBEsol on the mesh": 72.7}, "core's_part_of_a_in_HSE06_MHz": -9.06, "axial_b_MHz": {"HSE06": 10.4, "DD-PBE0": 10.0, "r²SCAN": 9.79, "PBEsol": 8.3, "PBEsol on the mesh": 8.39}, "principal_values_in_HSE06_MHz": [110, 78.4, 78.4], "axis_of_b_in_HSE06": "0.00 0.00 1.00", "quadrupole_coupling_eQVzz/h_MHz": {"HSE06": 0.75, "DD-PBE0": 0.77, "r²SCAN": 0.8, "PBEsol": 0.86, "PBEsol on the mesh": 0.86}, "η_in_HSE06": 0.0}, {"nucleus": "¹⁴N", "count": 3, "place_Å": "0.00 -1.95 -0.72", "from_the_nearest_atom_with_the_most_spin_Å": 3.44, "neighbours": "3 Ga at 1.97 Å and 1 Sb at 2.07 Å", "spin_on_each_atom": {"HSE06": 0.143, "DD-PBE0": 0.141, "r²SCAN": 0.137, "PBEsol": 0.128, "PBEsol on the mesh": 0.128}, "spin_in_its_sphere_in_HSE06": {"s": 0.022, "p": 0.093}, "isotropic_a_MHz": {"HSE06": 66.9, "DD-PBE0": 65.4, "r²SCAN": 67.8, "PBEsol": 59.1, "PBEsol on the mesh": 59.6}, "core's_part_of_a_in_HSE06_MHz": -6.06, "axial_b_MHz": {"HSE06": 7.24, "DD-PBE0": 7.07, "r²SCAN": 6.8, "PBEsol": 6.03, "PBEsol on the mesh": 6.02}, "principal_values_in_HSE06_MHz": [81.4, 59.7, 59.6], "axis_of_b_in_HSE06": "0.00 0.91 0.41", "quadrupole_coupling_eQVzz/h_MHz": {"HSE06": 1.01, "DD-PBE0": 1.0, "r²SCAN": 1.04, "PBEsol": 1.02, "PBEsol on the mesh": 1.02}, "η_in_HSE06": 0.03}, {"nucleus": "⁶⁹Ga", "count": 3, "place_Å": "1.64 0.94 2.64", "from_the_nearest_atom_with_the_most_spin_Å": 1.96, "neighbours": "4 N at 1.93 to 1.96 Å", "spin_on_each_atom": {"HSE06": 0.002, "DD-PBE0": 0.002, "r²SCAN": 0.002, "PBEsol": 0.003, "PBEsol on the mesh": 0.003}, "spin_in_its_sphere_in_HSE06": {"s": -0.001, "d": 0.001}, "isotropic_a_MHz": {"HSE06": -14.3, "DD-PBE0": -12.0, "r²SCAN": -9.89, "PBEsol": -5.41, "PBEsol on the mesh": -6.37}, "axial_b_MHz": {"HSE06": 1.22, "DD-PBE0": 1.24, "r²SCAN": 1.23, "PBEsol": 1.24, "PBEsol on the mesh": 1.16}, "principal_values_in_HSE06_MHz": [-15.8, -15.3, -11.9], "axis_of_b_in_HSE06": "0.78 0.45 -0.43", "quadrupole_coupling_eQVzz/h_MHz": {"HSE06": 11.1, "DD-PBE0": 11.1, "r²SCAN": 11.0, "PBEsol": 11.2, "PBEsol on the mesh": 11.1}, "η_in_HSE06": 0.6}, {"nucleus": "⁶⁹Ga", "count": 6, "place_Å": "1.62 2.81 -0.01", "from_the_nearest_atom_with_the_most_spin_Å": 3.88, "neighbours": "4 N at 1.92 to 1.97 Å", "spin_on_each_atom": {"HSE06": 0.002, "DD-PBE0": 0.003, "r²SCAN": 0.002, "PBEsol": 0.003, "PBEsol on the mesh": 0.004}, "spin_in_its_sphere_in_HSE06": {"p": -0.001}, "isotropic_a_MHz": {"HSE06": -7.54, "DD-PBE0": -5.25, "r²SCAN": -2.65, "PBEsol": 1.24, "PBEsol on the mesh": 2.62}, "axial_b_MHz": {"HSE06": 0.44, "DD-PBE0": 0.46, "r²SCAN": 0.42, "PBEsol": 0.47, "PBEsol on the mesh": 0.5}, "principal_values_in_HSE06_MHz": [-8.04, -7.9, -6.66], "axis_of_b_in_HSE06": "-0.52 0.64 0.57", "quadrupole_coupling_eQVzz/h_MHz": {"HSE06": 13.0, "DD-PBE0": 13.0, "r²SCAN": 12.8, "PBEsol": 12.8, "PBEsol on the mesh": 12.8}, "η_in_HSE06": 0.63}, {"nucleus": "⁶⁹Ga", "count": 1, "place_Å": "0.00 0.00 -5.22", "from_the_nearest_atom_with_the_most_spin_Å": 7.34, "neighbours": "4 N at 1.94 to 1.98 Å", "spin_on_each_atom": {"HSE06": 0.001, "DD-PBE0": 0.001, "r²SCAN": 0.001, "PBEsol": 0.001, "PBEsol on the mesh": 0.001}, "isotropic_a_MHz": {"HSE06": 7.21, "DD-PBE0": 8.24, "r²SCAN": 10.2, "PBEsol": 12.1, "PBEsol on the mesh": 9.78}, "axial_b_MHz": {"HSE06": 0.25, "DD-PBE0": 0.27, "r²SCAN": 0.25, "PBEsol": 0.32, "PBEsol on the mesh": 0.34}, "principal_values_in_HSE06_MHz": [7.71, 6.96, 6.96], "axis_of_b_in_HSE06": "0.00 0.00 1.00", "quadrupole_coupling_eQVzz/h_MHz": {"HSE06": 8.92, "DD-PBE0": 8.84, "r²SCAN": 8.71, "PBEsol": 8.53, "PBEsol on the mesh": 8.55}, "η_in_HSE06": 0.0}, {"nucleus": "⁶⁹Ga", "count": 1, "place_Å": "0.00 0.00 5.17", "from_the_nearest_atom_with_the_most_spin_Å": 3.05, "neighbours": "4 N at 1.95 Å", "spin_on_each_atom": {"HSE06": 0.002, "DD-PBE0": 0.002, "r²SCAN": 0.002, "PBEsol": 0.002, "PBEsol on the mesh": 0.002}, "spin_in_its_sphere_in_HSE06": {"p": -0.001}, "isotropic_a_MHz": {"HSE06": -7.06, "DD-PBE0": -6.82, "r²SCAN": -6.28, "PBEsol": -5.13, "PBEsol on the mesh": -3.86}, "axial_b_MHz": {"HSE06": 0.38, "DD-PBE0": 0.38, "r²SCAN": 0.34, "PBEsol": 0.39, "PBEsol on the mesh": 0.42}, "principal_values_in_HSE06_MHz": [-7.44, -7.44, -6.3], "axis_of_b_in_HSE06": "0.00 0.00 1.00", "quadrupole_coupling_eQVzz/h_MHz": {"HSE06": 1.62, "DD-PBE0": 1.56, "r²SCAN": 1.6, "PBEsol": 1.32, "PBEsol on the mesh": 1.33}, "η_in_HSE06": 0.0}, {"nucleus": "⁶⁹Ga", "count": 3, "place_Å": "0.00 -1.87 -2.69", "from_the_nearest_atom_with_the_most_spin_Å": 5.16, "neighbours": "4 N at 1.93 to 1.97 Å", "spin_on_each_atom": {"HSE06": 0.005, "DD-PBE0": 0.005, "r²SCAN": 0.005, "PBEsol": 0.006, "PBEsol on the mesh": 0.006}, "spin_in_its_sphere_in_HSE06": {"p": 0.002, "d": 0.001}, "isotropic_a_MHz": {"HSE06": 1.87, "DD-PBE0": 3.83, "r²SCAN": 6.87, "PBEsol": 9.39, "PBEsol on the mesh": 8.48}, "axial_b_MHz": {"HSE06": 2.34, "DD-PBE0": 2.35, "r²SCAN": 2.31, "PBEsol": 2.27, "PBEsol on the mesh": 2.26}, "principal_values_in_HSE06_MHz": [6.56, -0.59, -0.35], "axis_of_b_in_HSE06": "0.00 -0.63 0.77", "quadrupole_coupling_eQVzz/h_MHz": {"HSE06": 16.0, "DD-PBE0": 15.9, "r²SCAN": 15.8, "PBEsol": 15.6, "PBEsol on the mesh": 15.7}, "η_in_HSE06": 0.53}], "agreement_between_methods": {"about": "Each is against HSE06. The overlap is 1 − Σ|s − s′|/Σ(|s| + |s′|) over all atoms, and is 1 where their spins are the same. The counts and the mean are over the shells above that have a principal value of 5 MHz or more in HSE06, and the mean is of the changes' sizes, in the principal value whose axis lies nearest to that of HSE06's largest.", "DD-PBE0": {"overlap_of_the_atoms'_spins": 0.98, "shells_with_the_same_sign_of_a": "8 of 8", "same_strongest_shell": true, "mean_change_in_the_largest_principal_value_percent": 12}, "r²SCAN": {"overlap_of_the_atoms'_spins": 0.97, "shells_with_the_same_sign_of_a": "8 of 8", "same_strongest_shell": true, "mean_change_in_the_largest_principal_value_percent": 27}, "PBEsol": {"overlap_of_the_atoms'_spins": 0.91, "shells_with_the_same_sign_of_a": "7 of 8", "same_strongest_shell": true, "mean_change_in_the_largest_principal_value_percent": 52}}, "host_crystal": {"space_group": "P6_3mc", "primitive_cell_Å": ["3.1839 0.0000 0.0000", "-1.5920 2.7574 0.0000", "0.0000 0.0000 5.1846"], "supercell_matrix": [[3, -1, 1], [-2, -3, 2], [1, -2, -2]], "nearest_image_Å": 12.6}, "run_times": ["a rough start in PBEsol or PBEsol+U, an HSE06 relaxation, and the couplings in HSE06 and then in the three other methods, and in PBEsol on a mesh, in VASP (156 atoms): 10,704 s on 32 vCPUs (Intel Xeon)."]}